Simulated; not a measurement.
{"formula": "Ba3ScNb2O9", "space_group": "P-3m1", "property": "magnetic ground state among collinear orders", "method": {"name": "r²SCAN", "program": "dft", "known_error": "On oxides and halides that come out as metals without a U in our tests, it told rightly whether a magnet has a net moment or is an antiferromagnet in 25 of 44, and gave moments to 32 of 38 that have no magnetic order. Its competing phases and elements may have used any of our builds. Put on one zero, their energies agreed within 0.13 meV per atom in nine of ten, but about one magnetic run in fifty ended in another state."}, "notes": ["This is the lowest state found from seven collinear starts."], "caution": "Some of these results are doubtful; see the notes after them.", "values": {"magnetic_order": "none", "kind_of_order_is_decided_in_this_method": false, "net_moment_μB_per_formula_unit": 0.0}, "structure": {"cell": {"a": 5.818, "c": 7.125}, "sites": [["Ba", "1a", 0, 0, 0], ["Ba", "2d", "1/3", "2/3", 0.3354], ["Sc", "1b", 0, 0, 0.5], ["Nb", "2d", "1/3", "2/3", 0.8304], ["O", "3e", 0.5, 0, 0], ["O", "6i", 0.1709, 0.8291, 0.6731]], "relaxed_in": "r²SCAN", "starting_structure": "a calculated one from the Alexandria database"}, "ground_state": {"method": "r²SCAN", "program": "dft", "energy_above_hull_meV_per_atom": 6}, "notes_on_the_results": {"notes": ["The magnetic order is undecided, since the lowest states are too close to rank with confidence. One of them has a net moment of 0.3 μB per formula unit, and the values are for another.", "The ground state's Fermi level lies about 0.4 eV above a gap of about 3.0 eV, with 1 electron between them for every 15 atoms."]}}